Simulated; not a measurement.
{"formula": "BiSeI", "space_group": "Pnma", "property": "the band gap in LAK, TASK, mTASK or HLE17, semilocal stand-ins for a hybrid", "method": {"name": "a meta-GGA made for gaps, starting from the crystal as relaxed in r²SCAN+rVV10", "program": "VASP 6.6.1", "settings": {"functional": "LAK"}, "run_in": "LAK", "in_general": "Each meta-GGA is self-consistent on the ground state's structure and magnetic order, without spin–orbit coupling. In our tests against measured gaps, mean errors for s–p semiconductors and wide-gap insulators were: TASK +0.1 and −0.5 eV, mTASK +0.4 and +0.5, LAK −0.2 and −2.4, HLE17 −0.3 and −1.7, and r²SCAN −0.6 and −2.5. All were low for oxides with empty d shells, and TASK averaged −0.7 in oxides and fluorides. VASP gives the levels, and our own scripts find the band edges. Any check in GPAW calls Libxc through a wrapper of our own for LAK and HLE17, and makes some of its PAW files afresh."}, "structure": {"cell": {"a": 8.795, "b": 4.226, "c": 10.663}, "sites": [["Bi", "4c", 0.1256, 0.25, 0.1285], ["Se", "4c", 0.3313, 0.25, 0.4511], ["I", "4c", 0.0152, 0.25, 0.6735]], "relaxed_in": "r²SCAN+rVV10", "starting_structure": "a measured one from the Crystallography Open Database"}, "values": {"band_gap_in_LAK_in_eV": 2.04, "excess_of_the_least_direct_gap_over_the_band_gap_in_LAK_in_eV": 0.03}, "notes_on_the_results": {"notes": ["Band gap in LAK, by VASP, on the structure that r²SCAN+rVV10 gave: 2.04 eV, indirect, from a point near k = (0, 0, 0.44) to a point near k = (0.29, 0.01, 0.38). At their nearest, the two edges' k-points lie 0.21 Å⁻¹ apart. The least direct gap is 2.07 eV, at a point near k = (0.27, 0, 0.36). Here k is in the reciprocal axes of the conventional cell.", "Band gap in r²SCAN+rVV10 itself, by our DFT code in the ground state: 1.81 eV, indirect, from a point near k = (0.01, 0, 0.42) to a point near k = (0.3, 0.01, 0.38)."]}, "run_times": {"this_calculation": ["VASP, LAK ground state and band-edge search (12 atoms, 36 k-points): 6.2 min on 16 vCPUs (AMD EPYC)."]}}